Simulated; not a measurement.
{"formula": "CdZnCo2F8", "space_group": "Cmmm", "property": "relaxed structure and formation energy", "method": {"name": "r²SCAN+U (U = 2.3 eV on Co)", "program": "dft", "known_error": "On oxides and halides with a U in our tests, it missed measured formation enthalpies by 0.03 eV per atom and volumes by 1% on average. Its competing phases and elements may have used any of our builds. Put on one zero, their energies agreed within 0.13 meV per atom in nine of ten, but about one magnetic run in fifty ended in another state."}, "notes": ["A learned potential took the relaxation's first steps, and DFT finished it. No distortion of lower symmetry was looked for, except any that an order of spins or orbitals brings, so the crystal may be unstable against one.", "The hull is built from a list of measured and predicted phases of these elements, in the same method. Most of those were relaxed by a learned potential and then loosely by DFT, which in a few left the potential's cell as it was.", "The energies of the metals with a U, and of O₂, F₂ and Cl₂, each have a shift that is fitted to measured formation enthalpies.", "In our tests on fluorides of Cr and Co, the method favoured the metal's higher valence by about 0.2 eV per metal atom, which bears on the energy above the hull.", "A label such as F1 counts that element's sites, in the structure's order.", "The formation energy is relative to hcp Cd, hcp Zn, Co's fitted energy and F₂'s fitted energy.", "Our list of phases has no other structure of this formula, so none was compared.", "Its gap is called direct or indirect in the zone of the magnetic cell, which is twice as large as the crystal's primitive cell and folds its bands.", "In our tests on five chlorides and bromides, the gap in r²SCAN with a U was up to 1.5 eV too narrow. We have tested no fluoride, whose gap may be several eV too narrow.", "r²SCAN+U can choose the wrong magnetic order, or give one to a crystal that really has none."], "caution": "Some of these results are doubtful; see the notes after them.", "values": {"formation_energy_eV_per_atom": -2.437, "energy_above_hull_meV_per_atom": 23, "band_gap_eV": 3.23, "gap_is_direct": true, "least_direct_gap_eV": 3.23, "density_g_per_cm3": 4.96, "volume_Å3_per_atom": 12.49, "magnetic_order": "antiferromagnetic", "kind_of_order_is_decided_in_this_method": true, "net_moment_μB_per_formula_unit": 0.0, "dimensions_of_bonding": 3, "is_polar": false, "nearest_neighbours_Å": {"Co–F": 2.02, "Zn–F": 2.03, "Cd–F": 2.18}, "neighbours": {"Cd": "6 F (2 at 2.18 and 4 at 2.23 Å) [CdF₆ octahedron, angles 76 to 104°]", "Zn": "6 F (4 at 2.03 and 2 at 2.06 Å) [ZnF₆ octahedron, angles 85 to 95°]", "Co": "6 F (2 at 2.02, 2 at 2.07 and 2 at 2.08 Å) [CoF₆ octahedron, angles 72 to 103°]", "F1": "2 Co at 2.08 Å and 1 Cd at 2.18 Å", "F2": "1 Zn at 2.06 Å and 2 Co at 2.07 Å", "F3": "1 Co at 2.02 Å, 1 Zn at 2.03 Å and 1 Cd at 2.23 Å"}, "shortest_distances_of_other_pairs_Å": {"Co–Co": 3.15, "Cd–Zn": 3.25, "Zn–Co": 3.73, "Cd–Co": 3.78}, "lowest_mixture_of_other_formulas": [{"formula": "CoF2", "space_group": "P4_2/mnm", "share_of_atoms": 0.5, "formation_energy_eV_per_atom": -2.363, "structure_is_from": "the Materials Project"}, {"formula": "CdF2", "space_group": "Fm-3m", "share_of_atoms": 0.25, "formation_energy_eV_per_atom": -2.509, "structure_is_from": "the Materials Project"}, {"formula": "ZnF2", "space_group": "P4_2/mnm", "share_of_atoms": 0.25, "formation_energy_eV_per_atom": -2.605, "structure_is_from": "the Materials Project"}], "energy_above_that_mixture_meV_per_atom": 23}, "structure": {"cell": {"a": 6.763, "b": 6.813, "c": 6.508}, "sites": [["Cd", "2a", 0, 0, 0], ["Zn", "2d", 0, 0, 0.5], ["Co", "4l", 0, 0.5, 0.258], ["F", "4i", 0, 0.3202, 0], ["F", "4j", 0, 0.3029, 0.5], ["F", "8o", 0.2022, 0, 0.2697]], "relaxed_in": "r²SCAN+U (U = 2.3 eV on Co)", "before_relaxation": {"source": "a calculated one from the Alexandria database", "space_group": "Cmmm", "cell": {"a": 6.87, "b": 6.93, "c": 6.586}, "sites": [["Cd", "2a", 0, 0, 0], ["Zn", "2d", 0, 0, 0.5], ["Co", "4l", 0, 0.5, 0.2576], ["F", "4i", 0, 0.3211, 0], ["F", "4j", 0, 0.3049, 0.5], ["F", "8o", 0.2033, 0, 0.2691]]}}, "notes_on_the_results": {"notes": ["Through its 6 F, Cd shares edges with 2 Zn, and corners with 8 Co. Through its 6 F, Zn shares edges with 2 Cd, and corners with 8 Co. Through its 6 F, Co shares edges with 2 Co, and corners with 4 Cd and 4 Zn.", "Occupations of the d shells' natural orbitals, out of 1 for each spin, with U = 2.3 eV on Co: Co, majority 1.00 × 5 and minority 1.00 × 2, 0.09, 0.08, 0.03.", "The electrons with a U may settle in several states, and this is the lowest that a search found in this cell."]}, "run_times": {"relaxation_and_ground_state": ["The learned potential PET-OMat, first guess at the structure, which DFT may not use (12 atoms): 8 s on 4 vCPUs (AMD EPYC).", "r²SCAN+U single point, 21 runs: from 5 s (12 atoms, 72 k-points, light settings) to 44 s (12 atoms, 256 k-points, spin-polarised) on 4 vCPUs, summing to 6.1 min.", "r²SCAN+U single point (24 atoms, 128 k-points, spin-polarised): 9 s on 16 vCPUs (AMD EPYC).", "r²SCAN+U search for the lowest filling of the orbitals, 2 runs (spin-polarised, light settings): 17 s (24 atoms, 12 k-points) and 1.8 min (12 atoms, 3×3×3 k-mesh) on 4 vCPUs (Intel Xeon).", "r²SCAN+U relaxation (12 atoms, 72 k-points, spin-polarised, 6 steps): 11 s on 16 vCPUs (Intel Xeon).", "r²SCAN+U single point with band energies, 2 runs (24 atoms, 128 k-points, spin-polarised): 12 s (bands at 25 k-points) and 30 s (bands at 93 k-points) on 16 vCPUs.", "Together these used 50 vCPU-minutes."]}}